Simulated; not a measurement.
{"formula": "Tl4CdPu3O12", "space_group": "Im-3m", "property": "relaxed structure and formation energy", "method": {"name": "r²SCAN+U (U = 1 eV on Pu)", "program": "dft", "known_error": "On 18 oxides and halides of Np and Pu in our tests, each left out of the fit of its elements' energies, it missed measured formation enthalpies by 0.04 eV per atom on average, but, partly against estimated enthalpies, it put some halides 0.05 to 0.27 too low."}, "notes": ["A learned potential took the relaxation's first steps, and DFT finished it. No distortion of lower symmetry was looked for, except any that an order of spins or orbitals brings, so the crystal may be unstable against one.", "The values with spin–orbit coupling rest on a further run, with no atom moved and the spins started along c. All the others leave it out.", "The hull is built from a list of measured and predicted phases of these elements, in the same method. Most of those were relaxed by a learned potential and then loosely by DFT, which in a few left the potential's cell as it was.", "The energies of the metals with a U, and of O₂, F₂ and Cl₂, each have a shift that is fitted to measured formation enthalpies.", "The density takes Pu's mass number as 244.", "A label such as O1 counts that element's sites, in the structure's order.", "The formation energy is relative to hcp Tl, hcp Cd, Pu's fitted energy and O₂'s fitted energy.", "Our list of phases has no other structure of this formula, so none was compared.", "The moments on plutonium are the spins alone, without the orbital moment, which opposes the spin and is usually as large or larger. The real moments on plutonium, and their order, may be quite different, or they may vanish.", "Plutonium has no stable isotope, so this crystal is radioactive.", "The formation energy isn't corrected for spin–orbit coupling.", "In our tests on NpO₂ and PuO₂, the gap in r²SCAN+U was 0.9 to 1.4 eV too narrow (against the measured gaps in McCleskey et al., J. Appl. Phys. 113, 013515, 2013).", "r²SCAN+U can choose the wrong magnetic order, or give one to a crystal that really has none."], "caution": "Some of these results are doubtful; see the notes after them.", "structure": {"cell": {"a": 8.578}, "sites": [["Tl", "8c", 0.25, 0.25, 0.25], ["Cd", "2a", 0, 0, 0], ["Pu", "6b", 0, 0.5, 0.5], ["O", "12d", 0.25, 0, 0.5], ["O", "12e", 0.2748, 0, 0]], "relaxed_in": "r²SCAN+U (U = 1 eV on Pu)", "before_relaxation": {"source": "a calculated one from the Alexandria database", "space_group": "Im-3m", "cell": {"a": 8.652}, "sites": [["Tl", "8c", 0.25, 0.25, 0.25], ["Cd", "2a", 0, 0, 0], ["Pu", "6b", 0, 0.5, 0.5], ["O", "12d", 0.25, 0, 0.5], ["O", "12e", 0.2748, 0, 0]]}}, "values": {"formation_energy_eV_per_atom": -1.959, "energy_above_hull_meV_per_atom": 182, "band_gap_eV": 0.99, "density_g_per_cm3": 9.76, "volume_Å3_per_atom": 15.78, "magnetic_order": "ferromagnetic", "kind_of_order_is_decided_in_this_method": false, "net_moment_μB_per_formula_unit": 6.0, "band_gap_with_spin_orbit_eV": 0.9, "dimensions_of_bonding": 3, "is_polar": false, "nearest_neighbours_Å": {"Pu–O": 1.93, "Cd–O": 2.36, "Tl–O": 3.03}, "neighbours": {"Tl": "12 O (6 at 3.03 and 6 at 3.04 Å) [TlO₁₂ cuboctahedron]", "Cd": "6 O at 2.36 Å [CdO₆ octahedron]", "Pu": "6 O (2 at 1.93 and 4 at 2.14 Å) [PuO₆ octahedron, uneven bonds]", "O1": "2 Pu at 2.14 Å (180° apart) and 4 Tl at 3.03 Å", "O2": "1 Pu at 1.93 Å, 1 Cd at 2.36 Å and 4 Tl at 3.04 Å"}, "shortest_distances_of_other_pairs_Å": {"Tl–Cd": 3.71, "Tl–Pu": 3.71}, "lowest_mixture_of_other_formulas": [{"formula": "PuO2", "space_group": "Fm-3m", "share_of_atoms": 0.45, "formation_energy_eV_per_atom": -3.613, "structure_is_from": "the Materials Project"}, {"formula": "Tl2O3", "space_group": "Ia-3", "share_of_atoms": 0.333, "formation_energy_eV_per_atom": -0.872, "structure_is_from": "the Materials Project"}, {"formula": "Tl4O3", "space_group": "P2_1/m", "share_of_atoms": 0.117, "formation_energy_eV_per_atom": -0.791, "structure_is_from": "the Materials Project"}, {"formula": "CdO", "space_group": "Fm-3m", "share_of_atoms": 0.1, "formation_energy_eV_per_atom": -1.331, "structure_is_from": "the Materials Project"}], "energy_above_that_mixture_meV_per_atom": 182}, "notes_on_the_results": {"notes": ["Through its 12 O, Tl shares faces with 6 Tl, 2 Cd and 6 Pu, and corners with 12 Tl. Through its 6 O, Cd shares faces with 8 Tl, and corners with 6 Pu. Through its 6 O, Pu shares faces with 8 Tl, and corners with 2 Cd and 4 Pu (Pu–O–Pu 180°).", "The magnetic order is undecided, since the lowest states are too close to rank with confidence.", "The gap depends on the order: in r²SCAN+U and on the same k-points, another state, with opposed spins and no net moment, has a gap that is 0.18 eV wider.", "An order of the f orbitals shifts atoms by up to 0.05 Å, which is averaged out in the structure that is given. Before that averaging, Pu has 6 O (2 at 1.93, 2 at 2.09 and 2 at 2.20 Å).", "Occupations of the f shells' natural orbitals, out of 1 for each spin, with U = 1 eV on Pu: Pu, majority 0.99, 0.97, 0.55, 0.39, 0.29, 0.25, 0.22 and minority 0.35, 0.25, 0.21, 0.15, 0.14, 0.08, 0.01. These 5f orbitals are found without spin–orbit coupling, which would mix them, so the real states are combinations of them.", "The electrons with a U may settle in several states, and this is the lowest that a search found in this cell. The orbitals with a U have less symmetry than the starting structure, and the atoms were free to follow.", "Whether the band gap is direct is left open, since the calculated cell is nearly 4 copies of a smaller one, whose bands it folds together.", "Spin–orbit coupling changes the gap by at most a third, and on average narrows the direct gaps by under a third of the least one, so the bands are taken not to be inverted by it."]}, "run_times": {"relaxation_and_ground_state": ["The learned potential PET-OMat, first guess at the structure, which DFT may not use (20 atoms): 8 s on 4 vCPUs (Intel Xeon).", "r²SCAN+U single point, 9 runs (20 atoms): from 18 s to 2.2 min (both of those: 3×3×3 k-mesh, spin-polarised) on 4 vCPUs, summing to 7.5 min.", "r²SCAN+U single point, 6 runs (spin-polarised): from 19 s (20 atoms, 3×3×3 k-mesh, light settings) to 63 s (40 atoms, 16 k-points, light settings) on 16 vCPUs, summing to 4.5 min.", "r²SCAN+U search for the lowest filling of the orbitals, 3 runs (20 atoms, 2×2×2 k-mesh, spin-polarised, light settings): 15 s to 9.5 min each on 4 vCPUs, summing to 10 min.", "r²SCAN+U relaxation (20 atoms, 3×3×3 k-mesh, spin-polarised, 5 steps): 3.4 min on 4 vCPUs (Intel Xeon).", "r²SCAN+U relaxation, 5 runs (spin-polarised): from 71 s (20 atoms, 5×5×5 k-mesh, 2 steps) to 11 min (40 atoms, 54 k-points, 8 steps) on 16 vCPUs, summing to 18 min.", "r²SCAN+U single point with band energies, 3 runs (20 atoms, spin-polarised): from 15 s (32 k-points, bands at 15 k-points) to 73 s (108 k-points, bands at 89 k-points) on 16 vCPUs, summing to 2.1 min.", "r²SCAN+U+SOC single point with band energies, 2 runs (20 atoms, 32 k-points): 3.5 min (bands at 15 k-points) and 38 min (with a search for the band edges over many further k-points) on 16 vCPUs.", "Together these used 19 vCPU-hours."]}}